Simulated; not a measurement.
{"formula": "Y2Ni4Zn5", "space_group": "Fmmm", "property": "orbital make-up of the electronic states", "method": {"name": "r²SCAN, with Löwdin's projections of the states", "program": "our DFT code", "known_error": "In our tests on 61 crystals, our DFT code and VASP agreed within 0.05 eV on a centre and 1 point on a share nine times in ten, but another choice of orbitals often changes a share by 10 to 60% of itself, and typically moves a centre by 0.1 eV, or by 0.3 for an early metal's d and 0.7 for a metal's p."}, "notes": ["Our DFT code projects the states on free atoms' orbitals, made orthogonal by Löwdin's method, and our own script averages over energy, so counts and shares are approximate.", "A shell's centre is the mean energy of the middle 80% of its filled states, over all its element's atoms, and its marks are the means around their 10% and 90% points. Its count includes its share of the bonds, so a formally empty shell has one too.", "In our tests against measurement (in arXiv:1505.05245 and arXiv:2007.11150), r²SCAN put the d states of Zn and Cd 1.6 to 3.2 eV too high.", "Energies are from the Fermi level, and states are counted down to −12 eV, or −17 for Y 4d and Zn 3d. A shell may have gaps between its marks, so its centre is a mean and needn't be a level. Weight in a distant band can pull a mark far out, and the centre too.", "Densities of states are of both spins, and are converged to about 5%, except beside narrow peaks and in dips. Those at the Fermi level are averaged over about 0.1 eV, so beside a steep edge they take in its tail.", "The rest of the states lies in shells that aren't named, such as most elements' outer s, or in no orbital, as between the atoms. Most metals' empty p shells aren't projected on, so their neighbours' counts and shares take in part of that weight.", "The d shell of Y is wide enough to take in part of the neighbours' states, so its weight in the filled states and at the Fermi level can be too high."], "values": {"filled_shells": {"Y 4d": {"electrons_per_atom": 2.4, "centre_eV": -2.26, "lower_mark_eV": -6.0, "upper_mark_eV": -0.3}, "Ni 3d": {"electrons_per_atom": 9.0, "centre_eV": -1.6, "lower_mark_eV": -2.7, "upper_mark_eV": -0.8}, "Zn 3d": {"electrons_per_atom": 10.0, "centre_eV": -7.39, "lower_mark_eV": -7.9, "upper_mark_eV": -7.0}}, "states_at_the_fermi_level_per_eV_per_atom": 0.51, "mean_states_per_eV_per_atom_in_ranges_from_the_fermi_level": {"−1.5 to 0 eV": 1.27, "−0.3 to 0 eV": 0.62, "0 to 0.3 eV": 0.49, "0 to 1.5 eV": 0.42}, "shares_at_the_fermi_level_percent": {"Y 4d": 32, "Ni 3d": 30, "Zn 3d": 1, "the rest": 37}, "states_at_the_fermi_level_per_eV_per_atom_of_its_element": {"Y 4d": 0.9, "Ni 3d": 0.42, "Zn 3d": 0.013}}, "structure": {"cell": {"a": 5.099, "b": 8.77, "c": 15.434}, "sites": [["Y", "8i", 0, 0, 0.3582], ["Ni", "16m", 0, 0.158, 0.1279], ["Zn", "4a", 0, 0, 0], ["Zn", "8e", 0.25, 0.25, 0], ["Zn", "8f", 0.25, 0.25, 0.25]], "relaxed_in": "r²SCAN", "starting_structure": "a calculated one from the Alexandria database"}, "ground_state": {"method": "r²SCAN", "program": "our DFT code", "energy_above_hull_meV_per_atom": 66, "magnetic_order": "none"}, "notes_on_the_results": {"notes": ["Within 1.5 eV of the Fermi level the density of states, per eV and atom and averaged over about 0.1 eV, is highest (2.26) at −1.40 eV. It stays above half of that from −2.28 to −0.68 eV, which reaches beyond those 1.5 eV. Within 1.5 eV of the Fermi level it is lowest (0.28) at +0.85 eV."]}, "run_times": {"this_property": ["Our DFT code, r²SCAN single point with density of states (11 atoms, 9×9×9 k-mesh, 16×16×16 k-mesh for the density of states): 44 s on 16 vCPUs (AMD EPYC)."]}}